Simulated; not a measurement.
{"formula": "MoFe5Pt6", "space_group": "Immm", "property": "magnetocrystalline anisotropy and orbital moments", "method": {"name": "r²SCAN with spin–orbit coupling, in the projected form, by second variation, summed by tetrahedra", "program": "dft", "known_error": "On 20 ferromagnetic metals in our tests, given their measured structures and orders, it had the measured easy direction for 16 and the anisotropy constant within a factor of two for 10, but another order can reverse its sign. r²SCAN has no unique form for spins that can tilt. On 60 random magnets with small cells, in the DFT code but with smearing, older PAW data and coarser k-meshes, the spin–orbit part in its multicollinear form, which we trust less, differed from the projected form's by a median of 21%, and had the other sign for 6. In the projected form, second variation came within 10% of self-consistent runs for 56 of the 58 of those that had both."}, "notes": ["The anisotropy field is 2K/M, the magnetic hardness is √(K/μ₀M²), and the bound on the energy product is for a coercivity as large as that field.", "With so heavy an element, second variation can be a third off a self-consistent result.", "The anisotropy is for 0 K, and includes the dipolar energy. We haven't tested the orbital moments against measurements.", "An element's sites are numbered as they come in the structure.", "The remaining notes are on the crystal's structure and ground state.", "r²SCAN puts the magnetic metals Cr, Fe and Co too low in energy beside many of their compounds, so one that has been made can seem unstable, most of all where that element is among its competing phases.", "r²SCAN can give a metal moments that are too large, or that the real one lacks, and can choose the wrong order."], "values": {"anisotropy_constant_MJ_per_m3": 1.05, "anisotropy_energy_meV_per_magnetic_atom": 0.22, "easy_axis": "b", "hard_axis": "a", "direction_is_clear_of_the_k_point_error": true, "anisotropy_field_T": 2.4, "magnetic_hardness_parameter": 1.05, "bound_on_the_energy_product_kJ_per_m3": 236, "spin_magnetisation_T": 1.09, "orbital_moments_μB": {"spins along b": {"Mo": -0.003, "Fe1": 0.065, "Fe2": 0.069, "Fe3": 0.064, "Pt1": 0.047, "Pt2": 0.051}, "spins along c": {"Mo": -0.052, "Fe1": 0.072, "Fe2": 0.065, "Fe3": 0.064, "Pt1": 0.039, "Pt2": 0.053}}}, "structure": {"cell": {"a": 3.84, "b": 7.624, "c": 11.577}, "sites": [["Mo", "2a", 0, 0, 0], ["Fe", "2d", 0.5, 0, 0.5], ["Fe", "4i", 0, 0, 0.3351], ["Fe", "4j", 0.5, 0, 0.1668], ["Pt", "4h", 0, 0.2496, 0.5], ["Pt", "8l", 0, 0.2495, 0.1674]], "relaxed_in": "r²SCAN", "starting_structure": "a calculated one from the Alexandria database"}, "ground_state": {"method": "r²SCAN", "program": "dft", "energy_above_hull_meV_per_atom": 28, "magnetic_order": "ferrimagnetic"}, "notes_on_the_results": {"notes": ["Spin–orbit coupling is added to the collinear state by second variation. In r²SCAN the spin moments within atomic spheres are Mo −0.97, Fe1 3.28, Fe2 3.26, Fe3 3.14, Pt1 0.23, Pt2 0.27 μB. The magnetic atoms are taken to be those of Fe1, Fe2 and Fe3.", "The easiest direction is b. Spins along c cost 0.221 meV per magnetic atom more, and along a, the hardest, 0.551. The barrier between the first two is K = 1.05 MJ/m³, to within about 0.14 from the k-points and how they are summed.", "In meV per magnetic atom, the energy along c less that along b is made of +0.193 from spin–orbit coupling in second variation with smearing, +0.058 from removing the smearing and −0.030 from the dipolar fields between the atoms (without a sample's shape). Half the change in each element's spin–orbit energy is Mo +0.075, Fe −0.143, Pt +0.312. That splits what two elements cause together equally between them, and would add up to the first part if second order were exact.", "Orbital moments are means over a site's atoms, projected on orthogonalised (Löwdin) atomic orbitals, in second variation, and positive where parallel to the atom's spin.", "The dipolar part is summed over the spin density of the run without spin–orbit coupling. It leaves out each atom's field on itself, taking an atom to be all the points that lie nearest to it. With touching spheres as the atoms, it would be −0.028 meV per magnetic atom, in place of −0.030.", "In its projected form, r²SCAN sees the spin density only along the direction that is being tested, so a tilt of the spins away from that direction has no exchange field.", "The finest k-mesh has 10,125 points. The directions' energies are summed on it by tetrahedra, which have no smearing but converge more slowly with the k-mesh. The density, the spin and orbital moments and the elements' shares have a Gaussian smearing of 0.1 eV. The PAW data and the cutoff, of 627 eV, are the defaults of the DFT code."]}, "run_times": {"this_property": ["r²SCAN single point (12 atoms, 375 k-points, spin-polarised): 1.8 min on 8 vCPUs (Intel Xeon).", "NumPy and SciPy, dipolar sum over the spin density: 11 s on 8 vCPUs (Intel Xeon).", "r²SCAN single point with force-theorem magnetic anisotropy, continued from the converged state, 2 runs (12 atoms, 375 k-points, spin-polarised): 20 min (3,000-point k-mesh for the non-self-consistent bands) and 31 min (10,125-point k-mesh for the non-self-consistent bands) on 8 vCPUs (Intel Xeon).", "Together these used 7.1 vCPU-hours."]}}